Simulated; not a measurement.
{"formula": "MnCo6Al5", "space_group": "Cmmm", "property": "magnetic moments under pressure", "method": {"name": "r²SCAN, from cells of slightly less and more volume with the shape and atoms relaxed, at 0 K", "program": "dft", "known_error": "In our tests of r²SCAN on three strongly magnetic metals, the net moment's fall with pressure was within 12% of the measured one in two of them, but three times too small in YFe₂, and in 29 crystals whose d ln m/d ln V was 1 or more, another meta-GGA found no magnetic order in half, and typically differed by a factor of two in the rest."}, "notes": ["The remaining notes are on the crystal's structure and ground state.", "r²SCAN puts the magnetic metals Cr, Fe and Co too low in energy beside many of their compounds, so one that has been made can seem unstable, most of all where that element is among its competing phases.", "r²SCAN can give a metal moments that are too large, or that the real one lacks, and can choose the wrong order."], "values": {"log_moment_slope_with_log_volume": 1.73, "hydrostatic_bulk_modulus_GPa": 178}, "structure": {"cell": {"a": 4.036, "b": 12.123, "c": 5.604}, "sites": [["Mn", "2a", 0, 0, 0], ["Co", "4l", 0, 0.5, 0.2526], ["Co", "8n", 0, 0.1671, 0.2502], ["Al", "2d", 0, 0, 0.5], ["Al", "4i", 0, 0.3349, 0], ["Al", "4j", 0, 0.3329, 0.5]], "relaxed_in": "r²SCAN", "starting_structure": "a calculated one from the Alexandria database"}, "ground_state": {"method": "r²SCAN", "program": "dft", "energy_above_hull_meV_per_atom": 14, "magnetic_order": "antiferromagnetic"}, "notes_on_the_results": {"notes": ["With 2% less and more volume (steps of 0.02 in ln V), and the shape and atoms relaxed, in the same magnetic order, the pressure changes by +3.75 and −3.39 GPa, which is a bulk modulus of 178 GPa. Each 1% of volume changes a by 0.35%, b by 0.35% and c by 0.30%.", "The integral of the spin density's size, which is 0.70 μB per atom, changes by −3.35% when squeezed and by +3.57% when stretched, so d ln m/d ln V is 1.73."]}, "run_times": {"this_property": ["r²SCAN relaxation in a fixed cell, 6 runs (24 atoms, 288 k-points, spin-polarised): from 49 s (1 step) to 2.8 min (3 steps) on 16 vCPUs, summing to 11 min."]}}